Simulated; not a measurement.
{"formula": "Y2Fe3Ni", "space_group": "R-3m", "property": "optical response and colour of a metal", "method": {"name": "r²SCAN", "program": "dft", "known_error": "In our tests on 21 metals, its reflectance near 633 nm missed the measured one by 4 percentage points in the median, but by 19 to 28 in copper, TiN and AuAl₂, and in an earlier test by 38 in VN."}, "notes": ["The spectrum is that of independent particles, without local fields or spin–orbit coupling. The free electrons' damping isn't calculated, but taken as 0.1 eV. The transitions between bands are smeared by 0.1 eV, and their lifetimes, which would smooth peaks and dips, are left out.", "A reflectance is a flat surface's at normal incidence, and the colour is that of its mirror reflection in daylight. They and ε are means over polarisations. The film is free-standing and has that mean ε, and the sunlight is AM1.5G. The sphere is far smaller than the wavelength, and a value for a range is a mean over photon energy. The dip is the lowest clear local minimum from 390 to 750 nm, and its place is only rough.", "These are the figures of the magnetic order that is given, and can change much with that order. The plasma energy and colour can be far off if the moments are false.", "The lowest plasmon is taken as the first energy at which ε₁ rises through zero with an ε₂ under 2, or under 5 if that zero is sharp. The strongest peak of energy loss can lie far higher. Over 8 eV ε₁ often grazes zero, so the plasmon can be many eV wide, and another zero could have counted. Its energy hasn't been tested against measurement.", "The remaining notes are on the crystal's structure and ground state.", "r²SCAN puts the magnetic metals Cr, Fe and Co too low in energy beside many of their compounds, so one that has been made can seem unstable, most of all where that element is among its competing phases.", "r²SCAN can give a metal moments that are too large, or that the real one lacks, and can choose the wrong order."], "values": {"unscreened_plasma_energy_of_free_electrons_eV": 3.42, "least_unscreened_plasma_energy_over_polarisations_eV": 3.29, "polarisation_of_plasmon_and_onset": "none, as they are those of the mean ε", "lowest_plasmon_eV": 8.27, "interband_onset_eV": null, "reflectance_percent": {"450 nm": 52, "550 nm": 54, "633 nm": 59, "650 nm": 60}, "permittivity_at_633_nm": {"ε1": -5.1, "ε2": 19}, "dip_in_reflectance": {"wavelength_nm": 420, "reflectance_percent": 48}, "interband_ε2": {"0.5 eV": 42, "0.75 eV": 45, "1 eV": 49, "1.25 eV": 42, "1.5 eV": 27, "2 eV": 18, "3 eV": 13, "5 eV": 6.7}, "plasmonic_quality_−ε1/ε2_at_633_nm": 0.26, "colour_CIELAB": {"L*": 79, "a*": 1, "b*": 3, "C*": 4}, "sunlight_absorbed_by_an_opaque_piece_percent": 40, "daylight_through_a_10_nm_film_percent": 25, "width_of_hyperbolic_range_eV": 0.0, "absorption_of_a_small_sphere_in_water_um2_per_um3": {"400 to 700 nm": 17, "700 to 1350 nm": 4.4}, "mean_interband_ε2_from_800_to_2500_nm": 42}, "structure": {"cell": {"a": 5.151, "c": 12.874}, "sites": [["Y", "6c", 0, 0, 0.3753], ["Fe", "9d", 0.5, 0, 0.5], ["Ni", "3a", 0, 0, 0]], "relaxed_in": "r²SCAN", "starting_structure": "a guess, made by putting other elements into another crystal's structure, and relaxing or resizing it with learned potentials"}, "ground_state": {"method": "r²SCAN", "program": "dft", "energy_above_hull_meV_per_atom": 80, "magnetic_order": "ferromagnetic"}, "notes_on_the_results": {"notes": ["The free electrons' plasma energy is 3.42 eV (3.5 across c and 3.3 along c). The mean ε₁ first rises through zero at 0.51 eV, but with an ε₂ of 51 that is too damped to count as a plasmon. The lowest zero that is sharp, or has little loss, is the plasmon at 8.27 eV.", "Up to 8 eV, the mean ε₂ of the transitions between bands has a local peak of 50 at 1.0 eV. It is already over 1 at 0.3 eV, the lowest energy that is looked at, so no onset is given. A clear window, in which it stays under 1 just above the plasmon, is looked for only where the plasmon lies under 5 eV.", "At 633 nm, depending on the polarisation, it reflects 56% across c and 64% along c, a contrast of 8 points.", "The absorption of a small sphere of it in water has no strong, clear peak between 0.5 and 5 eV, but rises to 74 μm² per μm³ by 5 eV. The sphere's plasmon needs ε₁ near −3.5 and a small ε₂.", "From 0.45 eV to 0.53 eV, ε₁ is negative for one polarisation and positive for another. But to count as hyperbolic it has to be larger in size than ε₂ in both, and no such range is 0.05 eV wide. Within that stretch it comes nearest at 0.49 eV, where ε is −6.8 + 52i across c and 6.0 + 51i along c."]}, "run_times": {"this_property": ["r²SCAN single point with independent-particle optics (6 atoms, 1,024 k-points, 109 bands, k·p interpolation between the k-points, spin-polarised): 2.5 min on 4 vCPUs (AMD EPYC)."]}}